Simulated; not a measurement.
{"material": "β-Al₀.₂₅Ga₁.₇₅O₃/β-Al₁.₅Ga₀.₅O₃ on β-Al₁.₂₅Ga₀.₇₅O₃(−201)", "family": "junctions of β-Ga₂O₃'s alloys", "design": {"substrate": "beta-Al1.25Ga0.75O3", "face": "-201", "first": "beta-Al0.25Ga1.75O3", "second": "beta-Al1.5Ga0.5O3"}, "junction": "β-Al₀.₂₅Ga₁.₇₅O₃/β-Al₁.₅Ga₀.₅O₃ on β-Al₁.₂₅Ga₀.₇₅O₃(−201)", "structure": "β-gallia", "substrate": "β-Al₁.₂₅Ga₀.₇₅O₃", "face": "(−201)", "method": {"program": "dft", "version": "0.2.0 for most permittivities and relaxations of superlattices", "settings": "PAW at 520 eV. Each layer is relaxed in r²SCAN as a strained bulk crystal. Its band edges are those of a dielectric-dependent hybrid, which is PBE0 with its share of exact exchange set once to the inverse of the layer's electronic permittivity in r²SCAN. r²SCAN adds the shifts from a finer k-mesh and from spin–orbit coupling. The potentials at the atoms of an r²SCAN superlattice line up the two layers, whose middles are held while the interfaces relax, and the barriers are the mean of its two interfaces'."}, "check_against_measurements": {"summary": "The barrier for electrons was compared with 10 measured junctions of β-(Al,Ga)₂O₃ on β-Ga₂O₃ (Bhuiyan et al., 2020, 2021 and 2023; Wakabayashi et al., 2018), each a valence offset from photoemission plus measured gaps, with up to 52% Al, which was rounded to eighths. Its mean error was 0.07 eV in a value and 0.12 eV in a change between two junctions, but nine of the ten come from one laboratory and are uncertain by 0.15 to 0.2 eV, and four are on (100), which isn't offered here since its calculated value depends by up to 0.2 eV on where the alloy's cell is cut. The barrier for holes, on which the type of alignment rests, failed its check, and the face's effect, alloys with In or more Al, other substrates and the gaps are unchecked.", "properties": {"barrier for electrons": {"bar": "met", "least_change_taken_as_resolved": "0.2 eV"}}, "failed": {"barrier for holes": "an error in a change of 0.133 eV, against a bar of 0.06 and 0.125 for predicting no change"}}, "warnings": "An alloy is one small ordered cell, the interfaces are undoped, and the atoms don't vibrate. Whether a layer could be grown, or would relax its strain, separate or take another structure, is untested.", "definitions": "The barrier for electrons is the second layer's conduction edge less the first's, and that for holes is the first's valence edge less the second's. Of the four methods, the last is the result, and the only one that the check against measurements speaks of. The substrate only sets the lattice in the plane. Strain is positive under tension, against a lattice that in an alloy is interpolated linearly between calculated ones.", "barriers_from_the_first_layer_into_the_second_eV": {"r²SCAN": {"electrons": 1.005, "holes": 0.056}, "HSE06": {"electrons": 0.942, "holes": 0.091}, "dielectric-dependent hybrid": {"electrons": 1.102, "holes": 0.381}, "that hybrid with spin–orbit coupling": {"electrons": 1.102, "holes": 0.381}}, "calculated_alignment": "straddling (type I)", "layers": [{"material": "β-Al₀.₂₅Ga₁.₇₅O₃", "is_an_ordered_model_of_an_alloy": true, "strains_along_the_cell_vectors_in_the_plane_percent": [-1.87, -2.15], "principal_strains_in_the_plane_percent": [-2.15, -1.87], "strain_along_the_growth_percent": 1.5, "mean_bonds_A": {"Al–O": 1.924, "Ga–O": 1.976, "Ga–O in tetrahedra": 1.834}, "electronic_permittivity_r2scan": 3.64, "share_of_exact_exchange": 0.275, "orbitals_of_the_edges_r2scan": {"valence": {"O 2p": 0.986, "Ga 3d": 0.007}, "conduction": {"O 2s": 0.318, "O 2p": 0.027, "Al 3s": 0.037, "Ga 4s": 0.597, "Ga 4p": 0.019}}, "gap_eV": {"r²SCAN": 3.346, "HSE06": 4.504, "dielectric-dependent hybrid": 5.501, "that hybrid with spin–orbit coupling": 5.501}, "structure_before_relaxing_A": {"symbols": ["O", "O", "O", "O", "O", "O", "O", "O", "O", "O", "O", "O", "Al", "Ga", "Ga", "Ga", "Ga", "Ga", "Ga", "Ga"], "cell": [[14.392992, 0.0, 0.0], [0.0, 2.958, 0.0], [3.454316, 0.0, 4.728614]], "positions": [[3.239574, 0.0, 1.026109], [10.43607, 1.479, 1.026109], [12.778098, 0.0, 1.040295], [5.581602, 1.479, 1.040295], [8.054318, 0.0, 1.253083], [15.250814, 1.479, 1.253083], [9.79299, 0.0, 3.475531], [2.596494, 1.479, 3.475531], [5.06921, 0.0, 3.688319], [12.265706, 1.479, 3.688319], [14.607734, 0.0, 3.702505], [7.411238, 1.479, 3.702505], [4.914343, 0.0, 0.028372], [12.110839, 1.479, 0.028372], [12.932965, 0.0, 4.700242], [5.736469, 1.479, 4.700242], [14.427535, 0.0, 1.820516], [7.231038, 1.479, 1.820516], [3.419774, 0.0, 2.908098], [10.61627, 1.479, 2.908098]]}, "structure_after_relaxing_A": {"symbols": ["O", "O", "O", "O", "O", "O", "O", "O", "O", "O", "O", "O", "Al", "Ga", "Ga", "Ga", "Ga", "Ga", "Ga", "Ga"], "cell": [[14.392992, 0.0, 0.0], [0.0, 2.958, 0.0], [3.364819, 0.0, 4.741431]], "positions": [[3.269318, -0.0, 0.995952], [10.395111, 1.479, 1.037921], [12.755559, 0.0, 1.067124], [5.532957, 1.479, 0.994476], [8.005667, -0.0, 1.274871], [15.250067, 1.479, 1.247592], [9.681701, -0.0, 3.533268], [2.547719, 1.479, 3.479618], [5.050258, -0.0, 3.645317], [12.185762, 1.479, 3.67963], [14.544417, 0.0, 3.726295], [7.391378, 1.479, 3.737747], [4.924055, -0.0, 0.001309], [12.128753, 1.479, 0.015967], [12.801198, 0.0, 4.745589], [5.658584, 1.479, 4.724321], [14.38464, 0.0, 1.878626], [7.128506, 1.479, 1.886057], [3.406448, -0.0, 2.849085], [10.53601, 1.479, 2.893549]]}}, {"material": "β-Al₁.₅Ga₀.₅O₃", "is_an_ordered_model_of_an_alloy": true, "strains_along_the_cell_vectors_in_the_plane_percent": [0.47, 0.54], "principal_strains_in_the_plane_percent": [0.47, 0.54], "strain_along_the_growth_percent": -0.38, "mean_bonds_A": {"Al–O": 1.934, "Al–O in tetrahedra": 1.774, "Ga–O in tetrahedra": 1.84}, "electronic_permittivity_r2scan": 3.16, "share_of_exact_exchange": 0.316, "orbitals_of_the_edges_r2scan": {"valence": {"O 2p": 0.979, "Al 3p": 0.01}, "conduction": {"O 2s": 0.3, "O 2p": 0.084, "Al 3s": 0.262, "Al 3p": 0.015, "Ga 4s": 0.336}}, "gap_eV": {"r²SCAN": 4.408, "HSE06": 5.537, "dielectric-dependent hybrid": 6.984, "that hybrid with spin–orbit coupling": 6.984}, "structure_before_relaxing_A": {"symbols": ["O", "O", "O", "O", "O", "O", "O", "O", "O", "O", "O", "O", "Al", "Al", "Al", "Al", "Al", "Ga", "Al", "Ga"], "cell": [[14.392992, 0.0, 0.0], [0.0, 2.958, 0.0], [3.333726, 0.0, 4.561382]], "positions": [[3.213406, 0.0, 0.98982], [10.409902, 1.479, 0.98982], [12.751568, 0.0, 1.003504], [5.555072, 1.479, 1.003504], [8.022362, 0.0, 1.208766], [15.218858, 1.479, 1.208766], [9.704357, 0.0, 3.352616], [2.507861, 1.479, 3.352616], [4.97515, 0.0, 3.557878], [12.171646, 1.479, 3.557878], [14.513312, 0.0, 3.571562], [7.316816, 1.479, 3.571562], [4.91362, 0.0, 0.027368], [12.110116, 1.479, 0.027368], [12.813099, 0.0, 4.534014], [5.616603, 1.479, 4.534014], [14.381108, 0.0, 1.756132], [7.184611, 1.479, 1.756132], [3.345611, 0.0, 2.80525], [10.542107, 1.479, 2.80525]]}, "structure_after_relaxing_A": {"symbols": ["O", "O", "O", "O", "O", "O", "O", "O", "O", "O", "O", "O", "Al", "Al", "Al", "Al", "Al", "Ga", "Al", "Ga"], "cell": [[14.392992, 0.0, 0.0], [0.0, 2.958, 0.0], [3.362293, 0.0, 4.557701]], "positions": [[3.205714, -0.0, 1.023863], [10.467632, 1.479, 0.945861], [12.821171, 0.0, 0.936664], [5.524081, 1.479, 0.99008], [8.095722, 0.0, 1.159041], [15.205705, 1.479, 1.222106], [9.659563, -0.0, 3.39866], [2.54958, 1.479, 3.335595], [4.934114, -0.0, 3.621038], [12.231204, 1.479, 3.567621], [14.549571, 0.0, 3.533839], [7.287653, 1.479, 3.611841], [4.86075, -0.0, 0.032056], [12.147135, 1.479, -0.02078], [12.894535, 0.0, 4.525646], [5.60815, 1.479, 4.578482], [14.392522, 0.0, 1.73869], [7.187476, 1.479, 1.747126], [3.362763, -0.0, 2.819011], [10.567809, 1.479, 2.810576]]}}], "superlattice": {"thicknesses_A": {"β-Al₀.₂₅Ga₁.₇₅O₃": 14.2, "β-Al₁.₅Ga₀.₅O₃": 13.7}, "atoms_held": [1, 4, 7, 10, 13, 16, 19, 22, 25, 28, 31, 34, 37, 40, 43, 46, 49, 52, 55, 58, 61, 64, 67, 70, 73, 76, 79, 82, 85, 88, 91, 94, 97, 100, 103, 106, 109, 112, 115, 118], "structure_before_relaxing_A": {"symbols": ["O", "O", "O", "O", "O", "O", "O", "O", "O", "O", "O", "O", "O", "O", "O", "O", "O", "O", "O", "O", "O", "O", "O", "O", "O", "O", "O", "O", "O", "O", "O", "O", "O", "O", "O", "O", "Al", "Al", "Al", "Ga", "Ga", "Ga", "Ga", "Ga", "Ga", "Ga", "Ga", "Ga", "Ga", "Ga", "Ga", "Ga", "Ga", "Ga", "Ga", "Ga", "Ga", "Ga", "Ga", "Ga", "O", "O", "O", "O", "O", "O", "O", "O", "O", "O", "O", "O", "O", "O", "O", "O", "O", "O", "O", "O", "O", "O", "O", "O", "O", "O", "O", "O", "O", "O", "O", "O", "O", "O", "O", "O", "Al", "Al", "Al", "Al", "Al", "Al", "Al", "Al", "Al", "Al", "Al", "Al", "Al", "Al", "Al", "Ga", "Ga", "Ga", "Al", "Al", "Al", "Ga", "Ga", "Ga"], "cell": [[14.392992, 0.0, 0.0], [0.0, 2.958, 0.0], [5.788344, 0.0, 27.897396]], "positions": [[3.269318, 0.0, 0.995952], [6.634137, 0.0, 5.737383], [9.998956, 0.0, 10.478814], [10.395111, 1.479, 1.037921], [13.75993, 1.479, 5.779352], [2.731757, 1.479, 10.520783], [12.755559, 0.0, 1.067124], [1.727386, 0.0, 5.808555], [5.092205, 0.0, 10.549986], [5.532957, 1.479, 0.994476], [8.897776, 1.479, 5.735907], [12.262595, 1.479, 10.477338], [8.005667, 0.0, 1.274871], [11.370486, 0.0, 6.016302], [14.735305, 0.0, 10.757733], [0.857075, 1.479, 1.247592], [4.221894, 1.479, 5.989023], [7.586713, 1.479, 10.730454], [9.681701, 0.0, 3.533268], [13.04652, 0.0, 8.274699], [16.411339, 0.0, 13.01613], [2.547719, 1.479, 3.479618], [5.912538, 1.479, 8.221049], [9.277357, 1.479, 12.96248], [5.050258, 0.0, 3.645317], [8.415077, 0.0, 8.386748], [11.779896, 0.0, 13.128179], [12.185762, 1.479, 3.67963], [15.550581, 1.479, 8.421061], [4.522408, 1.479, 13.162492], [14.544417, 0.0, 3.726295], [3.516244, 0.0, 8.467726], [6.881063, 0.0, 13.209157], [7.391378, 1.479, 3.737747], [10.756197, 1.479, 8.479178], [14.121016, 1.479, 13.220609], [4.924055, 0.0, 0.001309], [8.288874, 0.0, 4.74274], [11.653693, 0.0, 9.484171], [12.128753, 1.479, 0.015967], [1.10058, 1.479, 4.757398], [4.465399, 1.479, 9.498829], [12.801198, 0.0, 4.745589], [16.166017, 0.0, 9.48702], [5.137844, 0.0, 14.228451], [5.658584, 1.479, 4.724321], [9.023403, 1.479, 9.465752], [12.388222, 1.479, 14.207183], [14.38464, 0.0, 1.878626], [3.356467, 0.0, 6.620057], [6.721286, 0.0, 11.361488], [7.128506, 1.479, 1.886057], [10.493325, 1.479, 6.627488], [13.858144, 1.479, 11.368919], [3.406448, 0.0, 2.849085], [6.771267, 0.0, 7.590516], [10.136086, 0.0, 12.331947], [10.53601, 1.479, 2.893549], [13.900829, 1.479, 7.63498], [2.872656, 1.479, 12.376411], [13.300171, 0.0, 15.248156], [16.662464, 0.0, 19.805857], [5.631765, 0.0, 24.363558], [6.169097, 1.479, 15.170154], [9.53139, 1.479, 19.727855], [12.893683, 1.479, 24.285556], [8.522636, 0.0, 15.160957], [11.884929, 0.0, 19.718658], [15.247222, 0.0, 24.276359], [15.618538, 1.479, 15.214373], [4.587839, 1.479, 19.772074], [7.950132, 1.479, 24.329775], [3.797187, 0.0, 15.383334], [7.15948, 0.0, 19.941035], [10.521773, 0.0, 24.498736], [10.90717, 1.479, 15.446399], [14.269463, 1.479, 20.0041], [17.631756, 1.479, 24.561801], [5.361028, 0.0, 17.622953], [8.723321, 0.0, 22.180654], [12.085614, 0.0, 26.738355], [12.644037, 1.479, 17.559888], [16.00633, 1.479, 22.117589], [19.368623, 1.479, 26.67529], [15.028571, 0.0, 17.845331], [18.390864, 0.0, 22.403032], [7.360165, 0.0, 26.960733], [7.932669, 1.479, 17.791914], [11.294962, 1.479, 22.349615], [14.657255, 1.479, 26.907316], [10.251036, 0.0, 17.758132], [13.613329, 0.0, 22.315833], [16.975622, 0.0, 26.873534], [17.38211, 1.479, 17.836134], [6.351411, 1.479, 22.393835], [9.713704, 1.479, 26.951536], [14.955207, 0.0, 14.256349], [3.924508, 0.0, 18.81405], [7.286801, 0.0, 23.371751], [7.8486, 1.479, 14.203513], [11.210893, 1.479, 18.761214], [14.573186, 1.479, 23.318915], [8.596, 0.0, 18.749939], [11.958293, 0.0, 23.30764], [15.320586, 0.0, 27.865341], [15.702607, 1.479, 18.802775], [19.0649, 1.479, 23.360476], [2.245857, 1.479, 0.020781], [10.093987, 0.0, 15.962983], [13.45628, 0.0, 20.520684], [16.818573, 0.0, 25.078385], [17.281933, 1.479, 15.971419], [6.251234, 1.479, 20.52912], [9.613527, 1.479, 25.086821], [13.45722, 0.0, 17.043304], [16.819513, 0.0, 21.601005], [5.788814, 0.0, 26.158706], [6.269274, 1.479, 17.034869], [9.631567, 1.479, 21.59257], [12.99386, 1.479, 26.150271]]}, "structure_after_relaxing_A": {"symbols": ["O", "O", "O", "O", "O", "O", "O", "O", "O", "O", "O", "O", "O", "O", "O", "O", "O", "O", "O", "O", "O", "O", "O", "O", "O", "O", "O", "O", "O", "O", "O", "O", "O", "O", "O", "O", "Al", "Al", "Al", "Ga", "Ga", "Ga", "Ga", "Ga", "Ga", "Ga", "Ga", "Ga", "Ga", "Ga", "Ga", "Ga", "Ga", "Ga", "Ga", "Ga", "Ga", "Ga", "Ga", "Ga", "O", "O", "O", "O", "O", "O", "O", "O", "O", "O", "O", "O", "O", "O", "O", "O", "O", "O", "O", "O", "O", "O", "O", "O", "O", "O", "O", "O", "O", "O", "O", "O", "O", "O", "O", "O", "Al", "Al", "Al", "Al", "Al", "Al", "Al", "Al", "Al", "Al", "Al", "Al", "Al", "Al", "Al", "Ga", "Ga", "Ga", "Al", "Al", "Al", "Ga", "Ga", "Ga"], "cell": [[14.392992, 0.0, 0.0], [0.0, 2.958, 0.0], [5.788344, 0.0, 27.897396]], "positions": [[3.223144, -0.0, 0.99827], [6.634137, 0.0, 5.737383], [9.995744, -0.0, 10.482715], [10.372827, 1.479, 1.025025], [13.75993, 1.479, 5.779352], [2.730175, 1.479, 10.5164], [12.765683, 0.0, 1.060405], [1.727386, 0.0, 5.808555], [5.09273, 0.0, 10.548059], [5.531014, 1.479, 1.031153], [8.897776, 1.479, 5.735907], [12.257064, 1.479, 10.474975], [8.055111, 0.0, 1.244083], [11.370486, 0.0, 6.016302], [14.734055, -0.0, 10.759847], [0.902953, 1.479, 1.254084], [4.221894, 1.479, 5.989023], [7.581862, 1.479, 10.713122], [9.682339, 0.0, 3.528101], [13.04652, 0.0, 8.274699], [16.408566, 0.0, 13.006311], [2.550968, 1.479, 3.492371], [5.912538, 1.479, 8.221049], [9.229967, 1.479, 12.954709], [5.043501, -0.0, 3.648141], [8.415077, 0.0, 8.386748], [11.74421, -0.0, 13.14823], [12.182657, 1.479, 3.677552], [15.550581, 1.479, 8.421061], [4.552206, 1.479, 13.115827], [14.543655, 0.0, 3.719904], [3.516244, 0.0, 8.467726], [6.942836, 0.0, 13.195301], [7.395235, 1.479, 3.726603], [10.756197, 1.479, 8.479178], [14.091408, 1.479, 13.215154], [4.889942, -0.0, 0.05589], [8.288874, 0.0, 4.74274], [11.649661, 0.0, 9.48196], [12.12257, 1.479, 0.012806], [1.10058, 1.479, 4.757398], [4.466713, 1.479, 9.495387], [12.802061, 0.0, 4.740997], [16.166017, 0.0, 9.48702], [5.199702, 0.0, 14.163161], [5.656095, 1.479, 4.717083], [9.023403, 1.479, 9.465752], [12.359913, 1.479, 14.223447], [14.411026, 0.0, 1.865457], [3.356467, 0.0, 6.620057], [6.726539, 0.0, 11.350819], [7.169314, 1.479, 1.866503], [10.493325, 1.479, 6.627488], [13.850963, 1.479, 11.358846], [3.398924, -0.0, 2.852362], [6.771267, 0.0, 7.590516], [10.102914, -0.0, 12.338291], [10.53658, 1.479, 2.886587], [13.900829, 1.479, 7.63498], [2.87775, 1.479, 12.368089], [13.349334, 0.0, 15.246819], [16.662464, 0.0, 19.805857], [5.635759, 0.0, 24.362296], [6.194423, 1.479, 15.183322], [9.53139, 1.479, 19.727855], [12.894452, 1.479, 24.28971], [8.516158, 0.0, 15.159349], [11.884929, 0.0, 19.718658], [15.246236, -0.0, 24.278567], [15.618202, 1.479, 15.177015], [4.587839, 1.479, 19.772074], [7.954822, 1.479, 24.331807], [3.74471, -0.0, 15.411602], [7.15948, 0.0, 19.941035], [10.522564, 0.0, 24.495712], [10.863948, 1.479, 15.44182], [14.269463, 1.479, 20.0041], [17.635152, 1.479, 24.579728], [5.358932, -0.0, 17.625814], [8.723321, 0.0, 22.180654], [12.082076, -0.0, 26.744971], [12.642566, 1.479, 17.549044], [16.00633, 1.479, 22.117589], [19.419023, 1.479, 26.68402], [15.03372, -0.0, 17.845524], [18.390864, 0.0, 22.403032], [7.395626, 0.0, 26.949543], [7.935344, 1.479, 17.793144], [11.294962, 1.479, 22.349615], [14.617393, 1.479, 26.960206], [10.251107, -0.0, 17.761929], [13.613329, 0.0, 22.315833], [16.90783, -0.0, 26.887502], [17.376945, 1.479, 17.84676], [6.351411, 1.479, 22.393835], [9.741658, 1.479, 26.955701], [14.987726, 0.0, 14.199755], [3.924508, 0.0, 18.81405], [7.290636, -0.0, 23.373192], [7.854644, 1.479, 14.202475], [11.210893, 1.479, 18.761214], [14.571559, 1.479, 23.322514], [8.595448, -0.0, 18.753911], [11.958293, 0.0, 23.30764], [15.256834, -0.0, 27.93239], [15.705483, 1.479, 18.810435], [19.0649, 1.479, 23.360476], [2.27855, 1.479, 0.009195], [10.067998, -0.0, 15.972331], [13.45628, 0.0, 20.520684], [16.811621, -0.0, 25.09018], [17.24129, 1.479, 15.988844], [6.251234, 1.479, 20.52912], [9.620388, 1.479, 25.095521], [13.465289, 0.0, 17.040399], [16.819513, 0.0, 21.601005], [5.825706, 0.0, 26.155298], [6.268323, 1.479, 17.040374], [9.631567, 1.479, 21.59257], [12.983592, 1.479, 26.159174]]}}, "run_times": ["r²SCAN relaxation of a strained layer in the DFT code, 2 runs (20 atoms): 24 to 25 s each on 16 vCPUs (AMD EPYC).", "r²SCAN bands and permittivity of a strained layer in the DFT code, 2 runs (20 atoms): 53 to 80 s each on 16 vCPUs (Intel Xeon).", "r²SCAN, HSE06, dielectric-dependent hybrid and spin–orbit levels of a strained layer in the DFT code, 2 runs (20 atoms): 39 to 64 s each on 16 vCPUs (AMD EPYC, Intel Xeon).", "r²SCAN relaxation of the superlattice (120 atoms): 70 s on 16 vCPUs (AMD EPYC)."]}